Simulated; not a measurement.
{"film": "amorphous In–Ga–Zn oxide (In:Ga:Zn = 5:1:6)", "defect": "an added H₂ molecule", "series": "H₂ molecules in amorphous In–Ga–Zn oxide (In:Ga:Zn = 5:1:6), from site to site", "method": "Plane-wave PAW DFT in our DFT code, at the one k-point (¼, ¼, ¼) and at the film's own fixed lattice. r²SCAN found the structures, with the middle of a smooth cutoff at 330 eV in the searches and then at 540 eV. HSE06, DD-PBE0 and HISS are single points at those structures, at 510 eV. DD-PBE0 has 1/ε∞ = 0.256 of exact exchange, by the film's calculated ε∞, and HISS is a double range-separated hybrid. An even number of electrons was relaxed without spin, and then tested for a lower magnetic state in r²SCAN, but in the hybrids only at saddles with a narrow gap. \"HSE06, relaxed\" is no single point, but has each structure converged again in HSE06. At each charge DFT relaxed starting structures about the site, and for a full shell that stayed there a learned potential proposed more. The lowest form at the site was taken, which needn't be the lowest in the cell. Where hops were searched, it then settled, step by step, into any lower minimum that it reaches with its electrons kept, either over less than 0.2 eV or, if that minimum is no hop away, by a way no higher than its lowest hop. Values are for the settled form unless they say otherwise. Only intact H₂ was searched, and a split pair may lie lower. Its turning is treated as a harmonic vibration, which is crude in a wide void. A formation energy has the Fermi level at the conduction edge, counts O from ½O₂ and H from ½H₂ at rest, and has Kumagai and Oba's correction for a charge's images. A level (q/q′) is the Fermi level at which those charges tie. Levels are counted from the same method's conduction edge in the perfect cell, with its atoms at rest, so a negative one is in the gap and a positive one in the band. That edge is at Γ, from a 2×2×2 mesh. Electrons that spread over more than a quarter of the atoms are the band's, and give no value. Atoms' shares and charges, lengths and harmonic wavenumbers are r²SCAN's. A free energy adds the ideal gas and three modes for each atom that comes or goes, and no other change in the film's vibrations or edges. To see whether the glass itself had relaxed, each full shell's form was undone, with any missing O put back in the best of up to 25 holes. A form one hop away wasn't, and may include such a gain. It's the end of one of the lowest few hops, and others may end lower. In, Ga and Zn count as bonded to O within 2.65, 2.35 and 2.5 Å, and to H within 2.45, 2.2 and 2.25. A bond to O is broken or made if it passes that by 0.15 Å on both sides. Coordinates are in Å from the O, the vacant site, the H or the middle of two H.", "film's_making": "The film is modelled by 7 cubic, periodic and stoichiometric cells of 162 atoms, with no surface and no hydrogen of their own. A learned potential cooled each from a melt, at 10 K/ps from 1,900 to 700 K, at no pressure. 1 more of this film's cells was dropped for beginning to crystallise. r²SCAN relaxed the cells to zero pressure, though a cube keeps a shear stress of about 1 GPa, and aged them: it put a vacancy (neutral, and +2) or a proton at each O, or a hydride beside each metal atom, relaxed, undid that and relaxed again, and kept any form that was over 0.04 eV lower with no O–O or metal–metal bond. A wider search can still find lower ones. A sputtered or ALD film isn't made so, and its structure may differ.", "known_errors": "At 34 sites r²SCAN's search was repeated with twice the effort and another seed. Of their 60 forms, 49 kept their energy within 0.05 eV. Seven came out lower, by up to 0.4 eV (about 30% of r²SCAN's gap), and four higher, by up to 0.75. Forms in five compositions were relaxed again in cells eight times as large, in r²SCAN at the lower cutoff and with no new search. Some bare vacancies then gave their electrons to the band, and fell by 0.4 to 1.5 eV (30% of r²SCAN's gap or more), so the small cell can hold forms that a film wouldn't. They were all three neutral ones whose filled level lay within 0.3 eV of the conduction edge, three of 13 from there to 0.7, and seven of nine at +1 within 0.6, but none of 13 deeper forms. With electrons kept at the defect, 39 levels moved by 0.05 eV (root mean square; 4% of that gap), and 81 formation energies by 0.06, but 20 others, in which more than five atoms move over 0.5 Å, by 0.18 (15%). At the same structures, 16 r²SCAN levels differed in VASP by 0.04 eV, and 40 formation energies by 0.07 (root mean squares; 3 and 5% of the gap). From each method's conduction edge, 29 levels lay on average 0.57 eV higher in r²SCAN than in the RPA with G₀W₀'s edge, and 0.40 higher in HSE06 (19 and 14% of G₀W₀'s gap). DD-PBE0's and HISS's differed from the RPA's by 2 and 5% of it (root mean squares), though their gaps are 17% wider.", "lab_check": "We found no measured energy of H₂ in such a film, so that is unchecked. In crystalline ZnO, r²SCAN's harmonic H–H stretch was 1.4% under the one that measured lines imply.", "cell": {"atoms": "In30 Ga6 Zn36 O90", "side_Å": 12.75, "film's_density_g/cm³": 6.14}, "site": "cell 6, site 85, an O that was chosen beside its cell's widest void", "cell's_gap_eV": {"r²SCAN": 1.11, "HSE06": 2.22, "DD-PBE0": 2.97, "HISS": 3.1, "HSE06, relaxed": 2.29}, "charges": [{"charge": "0", "starting_structures": "33, of which 2 went to another place or bonding", "hydrogen_is": "H₂", "hydrogen": [{"nearest_O_Å": 2.243, "other_H_Å": 0.75, "Bader_charge_e": 0.02}, {"nearest_O_Å": 2.205, "other_H_Å": 0.75, "Bader_charge_e": -0.04}], "from_the_chosen_site_Å": 2.92, "film's_change": {"furthest_move": "O by 0.11 Å"}, "atoms_within_3.5_Å_xyz": "H -0.29 -0.03 -0.24; H 0.29 0.03 0.24; O -0.56 0.05 -2.46; O 2.02 -0.08 1.59; In 1.38 -0.58 -2.36; O -1.79 -2.10 -0.62; O -1.30 -0.81 2.41; Zn 0.53 -0.11 2.82; O 0.31 2.85 0.35; O -2.37 1.67 0.10; O 2.08 -2.01 -0.92; Zn -2.47 0.51 1.70; Zn 1.95 2.32 -0.40; Zn -1.46 -2.36 1.33; Ga 2.80 -1.47 0.72; O 2.54 1.05 -1.78; Ga -1.32 2.98 -0.51", "H's_wavenumbers_cm⁻¹": [4256, 638, 508, 436, 344, 293], "formation_energy_eV": {"r²SCAN": 0.11, "HSE06": 0.22, "DD-PBE0": 0.21, "HISS": 0.14, "HSE06, relaxed": 0.22}, "to_add_for_a_free_energy_eV": {"for its H, against 0.05 bar of H₂": {"100 °C": 0.6, "250 °C": 0.81, "400 °C": 1.02}}}], "note_on_the_runs": "A run of rough relaxations has up to four, with the time of all and the steps of the longest.", "run_times": ["rough r²SCAN relaxations of a search, in our DFT code, 11 runs (162 to 164 atoms): 48 to 475 s each on 8 vCPUs (AMD EPYC).", "relaxations with a learned potential, and not DFT (164 atoms): 5 s on one shared H100.", "r²SCAN relaxation and single point, in our DFT code, 2 runs (162 to 164 atoms): 205 to 233 s each on 8 vCPUs (AMD EPYC).", "single points in HSE06, DD-PBE0, HISS, with the search for lower states, in our DFT code, 2 runs (162 to 164 atoms): 37 to 60 s each on one H200.", "HSE06 relaxation and single point, in our DFT code, 2 runs (162 to 164 atoms): 20 to 27 s each on one H200.", "r²SCAN force constants by finite differences, in our DFT code (164 atoms): 507 s on 8 vCPUs (AMD EPYC).", "the molecule H₂ in each method, in our DFT code (2 atoms): 73 s on one H200.", "single points in r²SCAN, HSE06, DD-PBE0, HISS, with the search for lower states, in our DFT code (162 atoms): 116 s on one H200.", "single points in HSE06, with the search for lower states, in our DFT code (162 atoms): 39 s on one H200."]}